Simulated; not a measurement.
{"formula": "KAg2Zn2Cl7", "space_group": "R32", "property": "Bader charges", "method": {"name": "r²SCAN+rVV10, with Bader's analysis of the density", "program": "our DFT code", "known_error": "In our tests on over 100 crystals, our DFT code's and VASP's mean charges of an element differed by 0.01 e in the median, and by about 0.3 e at most, in perchlorates, where our DFT code's match a calculation with all the electrons."}, "notes": ["A Bader charge is not an oxidation state: in a salt it's usually smaller, and in an alloy it also counts how the atoms share the space.", "Our own script averages the atoms' charges, and gives any maximum of the density on a bond between two like atoms of a non-metal or metalloid to those atoms.", "The remaining notes are on the crystal's structure and ground state.", "r²SCAN+rVV10 puts Cu's and Ag's filled d levels too high, so such a compound's gap is typically 1 to 2 eV too narrow, and can close."], "structure": {"cell": {"a": 6.887, "c": 30.216}, "sites": [["K", "3a", 0, 0, 0], ["Ag", "6c", 0, 0, 0.2622], ["Zn", "6c", 0, 0, 0.4246], ["Cl", "3b", 0, 0, 0.5], ["Cl", "18f", 0.0117, 0.3674, 0.2653]], "relaxed_in": "r²SCAN+rVV10", "starting_structure": "a calculated one from the Alexandria database"}, "values": {"mean_charges_e": {"K": 0.87, "Ag": 0.59, "Zn": 1.2, "Cl": -0.63}, "mean_basin_volumes_Å3": {"K": 20.8, "Ag": 27.3, "Zn": 12.5, "Cl": 33.4}}, "ground_state": {"method": "r²SCAN+rVV10", "program": "our DFT code", "energy_above_hull_meV_per_atom": 124, "magnetic_order": "none"}, "notes_on_the_results": {"notes": ["The basins leave out 19% of the cell, where the density is under 0.001 electrons per bohr³."]}, "run_times": {"this_property": ["Our DFT code, r²SCAN+rVV10 single point with Bader charges (12 atoms, 108 k-points): 49 s on 4 vCPUs (Intel Xeon)."]}}